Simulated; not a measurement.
{"formula": "YMn4Fe8", "space_group": "I4/mmm", "property": "Bader charges", "method": {"name": "r²SCAN, with Bader's analysis of the density", "program": "our DFT code", "known_error": "In our tests on over 100 crystals, our DFT code's and VASP's mean charges of an element differed by 0.01 e in the median, and by about 0.3 e at most, in perchlorates, where our DFT code's match a calculation with all the electrons."}, "notes": ["Sites are numbered by element in the order of the structure's list, and are given only where an element's atoms differ by 0.05 e or more.", "A Bader charge is not an oxidation state: in a salt it's usually smaller, and in an alloy it also counts how the atoms share the space.", "Our own script averages the atoms' charges, and gives any maximum of the density on a bond between two like atoms of a non-metal or metalloid to those atoms.", "Electrons between the atoms, as in an electride, count as an atom's unless the density has a maximum there.", "The remaining notes are on the crystal's structure and ground state.", "r²SCAN puts the magnetic metals Cr, Fe and Co too low in energy beside many of their compounds, so one that has been made can seem unstable, most of all where that element is among its competing phases.", "r²SCAN can give a metal moments that are too large, or that the real one lacks, and can choose the wrong order."], "caution": "The crystal's structure or ground state is in some doubt; see the notes after the results.", "values": {"mean_charges_e": {"Y": 1.7, "Mn": -0.06, "Fe": -0.18}, "charges_of_unlike_sites_e": {"Fe1": -0.02, "Fe2": -0.35}, "mean_basin_volumes_Å3": {"Y": 14.8, "Mn": 12.9, "Fe": 13.7}}, "structure": {"cell": {"a": 8.668, "c": 4.692}, "sites": [["Y", "2a", 0, 0, 0], ["Mn", "8f", 0.25, 0.25, 0.25], ["Fe", "8i", 0.3611, 0, 0], ["Fe", "8j", 0.2639, 0.5, 0]], "relaxed_in": "r²SCAN", "starting_structure": "a calculated one from the Alexandria database"}, "ground_state": {"method": "r²SCAN", "program": "our DFT code", "energy_above_hull_meV_per_atom": 182, "magnetic_order": "antiferromagnetic"}, "notes_on_the_results": {"notes": ["The remaining notes are on the crystal's structure and ground state.", "In its magnetic order, a distortion shifts atoms by up to 0.03 Å, which is averaged out in the structure that is given."]}, "run_times": {"this_property": ["Our DFT code, r²SCAN single point with Bader charges (26 atoms, 324 k-points, spin-polarised): 2.1 min on 16 vCPUs (AMD EPYC)."]}}